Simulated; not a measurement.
{"formula": "C4H7N3O2S", "space_group": "P2/c", "property": "orbital make-up of the electronic states", "method": {"name": "r²SCAN+rVV10, with Löwdin's projections of the states", "program": "our DFT code", "known_error": "In our tests on 61 crystals, our DFT code and VASP agreed within 0.05 eV on a centre and 1 point on a share nine times in ten, but another choice of orbitals often changes a share by 10 to 60% of itself, and typically moves a centre by 0.1 eV, or by 0.3 for an early metal's d and 0.7 for a metal's p."}, "notes": ["Our DFT code projects the states on free atoms' orbitals, made orthogonal by Löwdin's method, and our own script averages over energy, so counts and shares are approximate.", "A shell's centre is the mean energy of the middle 80% of its filled states, over all its element's atoms, and its marks are the means around their 10% and 90% points. Its count includes its share of the bonds, so a formally empty shell has one too.", "Energies are from the valence-band top, and states are counted down to −12 eV. A shell may have gaps between its marks, so its centre is a mean and needn't be a level. Weight in a distant band can pull a mark far out, and the centre too.", "The shares of the highest filled and the lowest empty state are means over any states that are degenerate with them. Those within 0.3 eV can differ, since a flatter band nearby can outweigh that state.", "The rest of the states lies in shells that aren't named, such as most elements' outer s, or in no orbital, as between the atoms.", "The remaining notes are on the crystal's structure and ground state.", "In a crystal of molecules, the gap in r²SCAN+rVV10 was typically 35 to 45% narrower than by G₀W₀ in our tests."], "caution": "Some of these results are doubtful; see the notes after them.", "values": {"filled_shells": {"C 2p": {"electrons_per_atom": 2.3, "centre_eV": -6.02, "lower_mark_eV": -10.4, "upper_mark_eV": -1.2}, "H 1s": {"electrons_per_atom": 0.5, "centre_eV": -7.79, "lower_mark_eV": -10.0, "upper_mark_eV": -5.2}, "O 2p": {"electrons_per_atom": 4.7, "centre_eV": -3.6, "lower_mark_eV": -7.6, "upper_mark_eV": -1.1}, "N 2p": {"electrons_per_atom": 3.9, "centre_eV": -7.05, "lower_mark_eV": -10.7, "upper_mark_eV": -1.9}, "S 3p": {"electrons_per_atom": 4.4, "centre_eV": -1.44, "lower_mark_eV": -5.0, "upper_mark_eV": -0.2}}, "shares_within_0.3_eV_of_the_valence_band_top_percent": {"S 3p": 44, "C 2p": 32, "O 2p": 12, "N 2p": 10, "the rest": 2}, "shares_within_0.3_eV_of_the_conduction_band_bottom_percent": {"C 2p": 57, "N 2p": 17, "S 3p": 12, "O 2p": 4, "H 1s": 2, "the rest": 8}, "shares_of_the_highest_filled_state_percent": {"S 3p": 50, "C 2p": 30, "N 2p": 9, "O 2p": 9, "the rest": 1}, "shares_of_the_lowest_empty_state_percent": {"C 2p": 56, "N 2p": 15, "S 3p": 13, "O 2p": 5, "H 1s": 2, "the rest": 9}}, "structure": {"cell": {"a": 11.351, "b": 3.812, "c": 14.647, "beta": 98.25}, "sites": [["C", "4g", 0.1471, 0.0617, 0.4291], ["C", "4g", 0.2483, 0.0837, 0.3852], ["C", "4g", 0.2515, 0.3702, 0.5615], ["C", "4g", 0.3514, 0.2482, 0.4289], ["H", "4g", 0.0333, 0.3633, 0.8058], ["H", "4g", 0.0662, 0.3286, 0.2293], ["H", "4g", 0.0801, 0.1821, 0.5495], ["H", "4g", 0.2475, 0.0341, 0.8179], ["H", "4g", 0.4235, 0.5053, 0.5492], ["H", "4g", 0.4279, 0.2763, 0.7256], ["H", "4g", 0.4782, 0.0355, 0.3035], ["O", "4g", 0.0496, 0.0816, 0.8968], ["O", "4g", 0.4474, 0.2885, 0.3961], ["N", "2e", 0, 0.4769, 0.25], ["N", "2f", 0.5, 0.8796, 0.25], ["N", "4g", 0.1536, 0.2142, 0.5163], ["N", "4g", 0.3476, 0.3801, 0.5172], ["S", "4g", 0.2555, 0.453, 0.1675]], "relaxed_in": "r²SCAN+rVV10", "starting_structure": "a measured one from the Crystallography Open Database"}, "ground_state": {"method": "r²SCAN+rVV10", "program": "our DFT code", "energy_above_hull_meV_per_atom": 61, "magnetic_order": "none"}, "notes_on_the_results": {"notes": ["What a shell has below the lowest energy that is counted, as in the 2s bands of N, O and F, is left out, so its count can be short. That limit may run through a band here, so the marks and centres of C 2p, H 1s and N 2p may depend on it."]}, "run_times": {"this_property": ["Our DFT code, r²SCAN+rVV10 single point with density of states (68 atoms, 63 k-points, 300-point k-mesh for the density of states): 3.0 min on 16 vCPUs (Intel Xeon)."]}}